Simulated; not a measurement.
{"formula": "Ca2GeP2", "space_group": "Cmc2_1", "property": "band gap under pressure", "method": {"name": "r²SCAN, from cells of slightly less and more volume with the shape and atoms relaxed, at 0 K", "program": "dft", "known_error": "In our tests of r²SCAN on nine mostly stiff crystals without moments, the gap's dE/d ln V was on average 1.0 eV from the measured one and its dE/dP 7 meV per GPa, though a soft crystal's error per GPa can be many times that."}, "caution": "Some of these results are doubtful; see the notes after them.", "structure": {"cell": {"a": 3.809, "b": 19.024, "c": 6.204}, "sites": [["Ca", "4a", 0, 0.0357, 0], ["Ca", "4a", 0, 0.1952, 0.2978], ["Ge", "4a", 0, 0.3883, 0.1929], ["P", "4a", 0, 0.1872, 0.7817], ["P", "4a", 0, 0.4192, 0.8246]], "relaxed_in": "r²SCAN", "starting_structure": "a calculated one from the Alexandria database"}, "values": {"gap_slope_with_pressure_meV_per_GPa": -5.8, "gap_slope_with_log_volume_eV": 0.32, "least_direct_gap_slope_with_log_volume_eV": 0.73, "hydrostatic_bulk_modulus_GPa": 54.9}, "ground_state": {"method": "r²SCAN", "program": "dft", "energy_above_hull_meV_per_atom": 89, "band_gap_eV": 0.4, "magnetic_order": "none"}, "notes_on_the_results": {"notes": ["With 1% less and more volume (steps of 0.01 in ln V), and the shape and atoms relaxed, the pressure changes by +0.56 and −0.53 GPa, which is a bulk modulus of 54.9 GPa. Each 1% of volume changes a by 0.30%, b by 0.30% and c by 0.39%.", "The r²SCAN gap changes by −3 meV when squeezed and by +3 meV when stretched, so dE/d ln V is 0.32 eV and dE/dP is −5.8 meV per GPa.", "The least direct gap changes by −8 meV when squeezed and by +7 meV when stretched, so its dE/d ln V is 0.73 eV and its dE/dP is −13.3 meV per GPa.", "In this method a strain lowers the structure's energy, so it is mechanically unstable, and these results are for it with its symmetry kept.", "A slope of under 1 eV in the volume is within the method's error, so even its sign is unsure.", "The remaining notes are on the crystal's structure and ground state.", "Another structure of this formula, one built by analogy with a form of Ba₂GeP₂, in space group P2_1/c, lies 30 meV per atom below the crystal.", "In r²SCAN, a gap as narrow as this crystal's is often half the real one, or less."]}, "run_times": {"this_property": ["r²SCAN relaxation in a fixed cell, 6 runs (10 atoms, 200 k-points): from 8 s (1 step) to 26 s (6 steps) on 16 vCPUs (AMD EPYC), summing to 89 s.", "r²SCAN single point with band energies, 3 runs (10 atoms, 135 k-points, bands at 67 k-points): 24 to 29 s each on 4 vCPUs, summing to 81 s.", "Together these used 29 vCPU-minutes."]}}